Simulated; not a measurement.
{"formula": "Tl2Cu2SnS4", "space_group": "Ibam", "property": "relaxed structure and ground state", "method": {"name": "PBE", "program": "dft", "in_general": "The crystal is relaxed with density functional theory in a plane-wave PAW code, using PBE, a GGA functional, with spin. DFT starts from a learned potential's guess (PET-MAD or PET-OMat) where that lies near the starting structure, and from the starting structure too where the guess goes far. A few collinear magnetic orders are tried wherever a moment survives, and the relaxation keeps the starting symmetry unless such an order lowers it. All this is at 0 K, for perfectly ordered crystals, without zero-point energy, spin–orbit coupling, a Hubbard U or long-range dispersion forces.", "caveats": ["Spin–orbit coupling, which is left out, may narrow or close this gap. In our tests on 202 insulators with thallium, pooled over methods from PBE and r²SCAN to hybrids and G₀W₀, it took 0.15 eV off the gap in the median, and up to 1.0."]}, "values": {"volume_Å3_per_atom": 23.78, "density_g_per_cm3": 6.07, "formation_energy_eV_per_atom": -0.318, "band_gap_eV": 0.2, "least_direct_gap_eV": 0.6, "magnetic_order": "none"}, "structure": {"cell": {"a": 5.313, "b": 11.711, "c": 13.76}, "sites": [["Tl", "8j", 0.2377, 0.3796, 0], ["Cu", "8g", 0, 0.2736, 0.25], ["Sn", "4a", 0, 0, 0.25], ["S", "16k", 0.232, 0.1318, 0.1455]], "relaxed_in": "PBE", "starting_structure": "a measured one from the Crystallography Open Database", "before_relaxation": {"space_group": "Ibam", "cell": {"a": 5.379, "b": 11.268, "c": 13.413}, "sites": [["Tl", "8j", 0.2345, 0.3784, 0], ["Cu", "8g", 0, 0.2809, 0.25], ["Sn", "4a", 0, 0, 0.25], ["S", "16k", 0.2309, 0.1283, 0.1415]]}}, "measured": ["Measured at 175 K: a = 5.379 Å, b = 11.268 Å and c = 13.413 Å (McGuire et al., Chemistry of Materials, 2005; COD 4000522). The relaxed volume is 5.3% larger. In the measured cell, the relaxed fractional coordinates put every atom within 0.09 Å of its measured place."], "notes_on_the_results": {"notes": ["Relaxed Tl₂Cu₂SnS₄: space group Ibam, 18 atoms in the primitive cell, 23.78 Å³ per atom, 6.07 g/cm³", "Neighbours: Tl has 8 S at 3.30 to 3.57 Å and 1 Tl at 3.79 Å [TlS₈ cube]. Cu has 4 S (2 at 2.31 and 2 at 2.52 Å) and 2 Cu at 2.71 Å [CuS₄ tetrahedron, angles 98 to 123°]. Sn has 4 S at 2.44 Å [SnS₄ tetrahedron, angles 102 to 119°]. S has 2 Cu at 2.31 and 2.52 Å, 1 Sn at 2.44 Å and 4 Tl at 3.30 to 3.57 Å. The shortest Cu–Sn distance is 3.20 Å, Tl–Cu 3.87 Å and Tl–Sn 3.97 Å.", "Formation energy: −0.318 eV per atom, from hcp Tl (space group P6_3/mmc), fcc Cu (space group Fm-3m), grey Sn (space group Fd-3m) and orthorhombic S₈ (space group Fddd).", "Magnetism: no moments survive from a start with parallel spins.", "Band gap (PBE): 0.20 eV, indirect, from a point near k = (0.35, 0, 0) to Γ. The least direct gap is 0.60 eV, at Γ. Spin–orbit coupling, which is left out, may narrow or close this gap. In our tests on 202 insulators with thallium, pooled over methods from PBE and r²SCAN to hybrids and G₀W₀, it took 0.15 eV off the gap in the median, and up to 1.0. Here k is in the reciprocal axes of the conventional cell."]}, "run_times": {"this_calculation": ["PBE single point, 4 runs (18 atoms): from 10 s (45 k-points, light settings) to 27 s (96 k-points) on 4 vCPUs (Intel Xeon), summing to 77 s.", "PBE relaxation, 2 runs (18 atoms): 9 s (96 k-points, 2 steps) and 11 s (72 k-points, 8 steps) on 16 vCPUs (AMD EPYC).", "PBE single point with band energies (18 atoms, 72 k-points, bands at 72 k-points): 8 s on 16 vCPUs (AMD EPYC).", "PBE single point with band energies (18 atoms, 72 k-points, bands at 12 k-points): 25 s on 4 vCPUs (Intel Xeon).", "Together these used 14 vCPU-minutes."]}}